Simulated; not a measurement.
{"step": "CH3C* → CH2C* + H*", "face": "Ru(10-11)", "about": "Part of a network of reactions for the thermal atomic layer deposition of Ru on itself. The slab was cut from the crystal at rev-vdW-DF2's lattice (a = 2.711, c = 4.276 Å), and is 6.5 Å thick, with its lowest 50% of atoms held. In rev-vdW-DF2 its surface energy is 10% above that of the lowest face that was tried, (0001). In rev-vdW-DF2's tests of this slab with Cl, CO and an adatom, a finer k-mesh than the energies' moved an energy of adsorption by up to 0.02 eV (1.0%), a wider cell (where the site was the same) by 0.008 eV (0.4%), and more held layers by 0.09 eV (4.8%), where the percentages are of those energies' mean size.", "method": "Plane-wave PAW DFT in our DFT code. rev-vdW-DF2 made the structures and vibrations, from starts that learned potentials proposed, and r²SCAN+rVV10, optB88-vdW and RPBE are single points on those structures. optB88-vdW is close kin to rev-vdW-DF2, so their agreement shows little, and RPBE has no dispersion, so it binds large fragments too weakly. A star marks what is adsorbed. Each fragment is alone in its cell on a clean face, where a film that grows is crowded and rough. Energies are electronic, with no zero-point energy unless they say so. The slab is Ru56, with its lowest 28 atoms held, in a cell of 0.93 nm² by 22.5 Å, with a dipole correction. Its k-mesh is 2×2 shifted for structures and 3×3 for energies, which are extrapolated from a Gaussian smearing of 0.2 eV. Each energy had a search for lower electronic states. rev-vdW-DF2's also tested for a magnet, and the other methods have spin only where it found one. Wavenumbers are with the slab held still, so by the reduced mass the stretch of a bond to one of its atoms is too low, by up to about half where that atom is much the lighter. Reactants and products are each at their lowest found, and apart, from runs that aren't among those timed here. Atoms count as bonded within 1.22 times the sum of their covalent radii plus 0.1 Å, and hollows of different stacking aren't told apart.", "search": "The learned potential PET-MAD began 18 scans and 40 guesses with the bonds half made, and refined the lowest, which it also tried at 24 other places. Another learned potential climbed from 32 copies of the lowest tops. DFT tried 2 of the lowest paths, and a lower one may exist. Moves between sites and conformers are taken to be faster than the step. One calculator jumped between all these structures, which is the likely cause of any warning on its trajectory's energy.", "known_errors": ["Against 15 barriers of small molecules on Ru, Rh, Ir and NiAl, derived from measurements (three are those of functionals that match molecular beams, one of them RPBE), the mean absolute error was 0.41 eV (46% of the mean size) in rev-vdW-DF2, 0.50 (55%) in r²SCAN+rVV10, 0.35 (39%) in optB88-vdW and 0.16 (18%) in RPBE. On average rev-vdW-DF2 put the 7 from the gas 0.56 eV (77%) too low, the 5 splittings on the surface 0.29 eV (31%) too low and the 3 recombinations 0.28 eV (22%) too high. In rev-vdW-DF2, 29 differences between them of over 0.2 eV (0.87 on average) were 58% off, and 86% had the right sign. So rev-vdW-DF2 missed our pass mark (0.2 eV and 25%, with differences under 50% off and 85% right in sign). RPBE met it. Trends between faces are barely tested. No measured case had a halogen, a precursor or a large ligand, or was on Mo or a silicide.", "A random 162 steps were searched again on PET-MAD alone, about three times as hard and from another seed. In rev-vdW-DF2 its top was over 0.1 eV lower (about 14% of a typical barrier) in 24, and that much higher in 11. Only 10 of the lower ones were converged saddles that lead to the products, and those were at most 0.5 eV lower.", "As a test of the program alone, VASP made r²SCAN+rVV10 single points on the same structures for 1099 steps of smaller fragments without spin. Its barriers differed from our DFT code's by a mean 0.004 eV (0.6% of their mean size), and by at most 0.03."], "outcome": "The top is a saddle that was converged on DFT's forces, with a negative curvature along its mode. DFT relaxations from its two sides gave the structures before and after it. Those could stop at 0.05 eV/Å, so either may be a shelf and no true minimum.", "top_above_the_reactants_eV": {"rev-vdW-DF2": 0.61, "r²SCAN+rVV10": 0.6, "optB88-vdW": 0.67, "RPBE": 0.72, "range": "0.12 eV, 18% of their mean size (0.07 eV without RPBE)"}, "reaction_energy_eV": {"rev-vdW-DF2": 0.04, "r²SCAN+rVV10": -0.03, "optB88-vdW": 0.12, "RPBE": 0.21, "range": "0.24 eV, of values near zero (0.15 eV without RPBE)", "signs": "too near zero to tell"}, "rates": {"about": "By transition-state theory, at kT/h over the highest in free energy of the top and the two sides, with no tunnelling, diffusion or count of equivalent paths. Where two fragments meet, a constant is per site, and is to be multiplied by both coverages. The adsorbate's atoms vibrate harmonically on a rigid slab, with imaginary modes and those under 50 cm⁻¹ raised to that, which understates the entropy of what is loosely bound.", "°C": [200, 300, 400], "forward": {"rev-vdW-DF2_zero_point_change_to_the_top_eV": -0.13, "rev-vdW-DF2_prefactor_over_the_top_at_300_°C_per_s": "1.9e+12", "log10_rate_constant_per_s": {"rev-vdW-DF2": [7.1, 8.0, 8.7], "r²SCAN+rVV10": [7.2, 8.1, 8.8], "optB88-vdW": [6.4, 7.5, 8.2], "RPBE": [5.9, 7.1, 7.9], "range": [1.3, 1.0, 0.9], "range_without_RPBE": [0.8, 0.6, 0.6]}}, "backward": {"rev-vdW-DF2_zero_point_change_to_the_top_eV": 0.01, "rev-vdW-DF2_prefactor_over_the_top_at_300_°C_per_s": "9.5e+12", "log10_rate_constant_per_s": {"rev-vdW-DF2": [6.8, 7.9, 8.7], "r²SCAN+rVV10": [6.1, 7.4, 8.2], "optB88-vdW": [7.0, 8.1, 8.9], "RPBE": [7.4, 8.4, 9.1], "range": [1.3, 1.0, 0.9], "range_without_RPBE": [0.9, 0.7, 0.7]}}}, "in_rev-vdW-DF2": {"apart": {"CH3C*": "C to 4 Ru", "CH2C*": "C to 4 Ru; C to 1 Ru", "H*": "H to 3 Ru"}, "along_the_path": {"before": {"eV_against_the_top_on_the_structures_mesh": -0.61, "parting_C2–H5_Å": 1.1, "bonded": "C to 4 Ru"}, "top": {"eV_against_the_top_on_the_structures_mesh": 0.0, "parting_C2–H5_Å": 1.66, "bonded": "C to 4 Ru; C to 1 Ru; H to 1 Ru"}, "after": {"eV_against_the_top_on_the_structures_mesh": -0.58, "parting_C2–H5_Å": 2.92, "bonded": "C to 4 Ru; C to 1 Ru; H to 3 Ru"}}, "at_the_top": {"bonds_to_the_slab_Å": {"C1–Ru(s)": [2.11, 2.11, 2.13, 2.21], "C2–Ru(s)": [2.27], "H5–Ru(s)": [1.67]}, "own_bonds_Å": {"C1–C2": 1.44, "C2–H3": 1.1, "C2–H4": 1.1}, "bader_charge_e": -0.58, "bader_charges_e": {"C1": -0.56, "C2": -0.07, "H3": 0.06, "H4": 0.05, "H5": -0.06}, "work_function_eV": {"clean": 5.2, "with_it": 4.76}, "d_band_centre_of_the_bonded_atoms_when_clean_eV": -1.38, "largest_move_of_a_slab_atom_Å": 0.13, "wavenumbers_cm-1": "804i 164 266 277 369 401 507 828 1001 1030 1150 1411 1831 2970 3043", "structure_Å": "C1 0.00 0.00 0.89; C2 -0.50 0.66 2.08; H3 0.17 1.32 2.63; H4 -1.21 0.12 2.72; H5 -1.62 1.83 1.72; Ru(s) 1.32 1.36 -0.26; Ru(s) 1.30 -1.28 -0.21; Ru(s) -1.35 -1.38 0.02; Ru(s) -1.34 1.44 0.12"}}, "run_times": ["a search for a fragment's poses with the learned potential PET-MAD (61 atoms): 200 s on 16 vCPUs (Intel Xeon).", "a search for a step's saddles with the learned potential PET-MAD (61 atoms): 728 s on 16 vCPUs (AMD EPYC).", "rev-vdW-DF2 search for a saddle and its ends in our DFT code, with the learned potential PET-MAD choosing the steps (61 atoms): 1,204 s on 16 vCPUs (Intel Xeon).", "rev-vdW-DF2 relaxation of a slab in our DFT code (56 atoms): 27 s on 16 vCPUs (AMD EPYC).", "rev-vdW-DF2 single point on a slab in our DFT code, with a search for lower electronic states, 3 runs (56 to 61 atoms): 19 to 245 s each on 16 vCPUs (AMD EPYC).", "r²SCAN+rVV10 single point on a slab in our DFT code, with a search for lower electronic states, 2 runs (56 to 61 atoms): 134 to 164 s each on 16 vCPUs (AMD EPYC).", "optB88-vdW single point on a slab in our DFT code, with a search for lower electronic states, 2 runs (56 to 61 atoms): 36 to 45 s each on 16 vCPUs (AMD EPYC).", "RPBE single point on a slab in our DFT code, with a search for lower electronic states, 2 runs (56 to 61 atoms): 65 to 99 s each on 16 vCPUs (Intel Xeon).", "searches for saddles and their ends with a learned potential, and not DFT (61 atoms): 11 s on one shared H100.", "rev-vdW-DF2 force constants of an adsorbate by finite differences in our DFT code (61 atoms): 280 s on 16 vCPUs (AMD EPYC)."]}